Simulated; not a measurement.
{"material": "amorphous Ta₀.₆Ge₀.₄O₂.₃ on Ge", "family": "amorphous insulators on silicon, germanium and other cubic channels", "design": {"channel": "Ge", "host": "Ta", "guest": "Ge", "share": 0.4, "nitrogen": 0}, "what": "one periodic stack of amorphous Ta₀.₆Ge₀.₄O₂.₃ and Ge(001), with two interfaces", "formula": "Ta24Ge104O108", "method": "A stack is periodic, with two abrupt interfaces on Ge(001), and has no native oxide, interlayer, hydrogen or fixed charge. The insulator has just enough extra anions to take the electrons of the faces' cut bonds. The insulator was melted and quenched between the faces by the learned potential PET-MAD, with every mass set to 25 u, under restraints that keep the channel whole, its back bonds free of anions, the anions apart and the film unpolarised. Then r²SCAN relaxed it for up to about eight steps at one k-point, with the channel's inner planes held, and lined up the two sides by the potentials at their atoms. The insulator's edges are medians over 6 cells of the glass alone, which PET-MAD quenched and r²SCAN relaxed. They are from PBE0 with 1/ε∞ of exact exchange, in one snapshot of PET-MAD's zero-point and 300 K vibrations. The channel's edges are HSE06's at r²SCAN's lattice, with the valence edge raised as spin–orbit coupling raises r²SCAN's. The code is our DFT code, but for the channel's lattice and spin–orbit shift and the glass's ε∞, which are VASP's.", "check_against_measurements": {"summary": "This method failed its check, against internal photoemission from one group on 12 channels and photoemission from seven groups on silicon. Between channels, a change in the insulator's conduction edge over the channel's valence edge was 0.68 eV off (root mean square), where 0.5 was allowed and predicting no change gives 0.70. A change of insulator was 0.69 eV off for electrons, against 0.64, and 0.87 for holes, against 0.92. Without silica, both were about twice as far off as predicting no change. Against internal photoemission, the conduction edges of insulators other than silica lay 0.5 eV too low on silicon, on average, and 0.5 eV too high on germanium. Barriers for holes were 0.7 eV too high on average, and Al₂O₃'s and HfO₂'s on silicon 0.9 to 2.3 eV too high. Nine of the alloy channels weren't compared, SiGe among them. The channel's gap, which the barrier for electrons subtracts, is unchecked, as are the density, the permittivity and the bonds.", "properties": {}}, "caveats": ["The potential feels no long-range field, and it sets where the ions near the interface end up, and so the interface's dipole. Melting eight pairs again in r²SCAN moved their mean barriers by up to 0.7 eV, and the standard errors leave that out.", "A stack has a gap if r²SCAN gives it over 0.3 eV at its one k-point. The others are averaged in, and the mean is unsound if they are the majority.", "By our own rule, a cell is partly crystallised if its cations' strongest Bragg peak is over half a perfect crystal's. Glassy ones have 0.15 to 0.4 of it, and some lie between.", "The hybrid's gaps of these glasses can miss those of real films by about 2 eV either way. Silica's is 9.9 eV against a measured 8.9 (Afanas'ev and Stesmans, 2000)."], "this_stack": {"electron_barrier_ev": 1.931, "hole_barrier_ev": 3.709, "r2scan_gap_at_one_k_point_ev": 0.839}, "mean_of_all_stacks": {"electron_barrier_ev": 1.838, "hole_barrier_ev": 3.802, "percent_with_a_gap": 90.0}, "partly_crystallised": false, "strongest_bragg_peak_of_the_cations": 0.234, "mean_atom_of_the_channel_faces": {"bonds_to_insulator_anions": 2.062, "bonds_to_insulator_cations": 0.0, "bonds_along_the_face": 0.0, "share_with_under_four_bonds": 0.0}, "largest_force_left_ev_angstrom": 0.104, "quench_ps": 14.4, "structure_from_learned_potential": {"lattice_angstrom": [[11.361, 0.0, 0.0], [0.0, 11.361, 0.0], [0.0, 0.0, 33.222]], "sites_fractional": [["Ge", 0.9728, 0.9929, 0.4279], ["Ge", 0.2702, 0.2872, 0.4264], ["Ge", 0.0099, 0.5262, 0.4333], ["Ge", 0.2286, 0.7313, 0.4192], ["Ge", 0.4965, 0.0241, 0.4366], ["Ge", 0.7083, 0.2388, 0.4342], ["Ge", 0.4885, 0.5035, 0.4234], ["Ge", 0.7771, 0.7805, 0.4237], ["Ge", 0.1185, 0.3892, 0.3868], ["Ge", 0.3702, 0.1318, 0.3874], ["Ge", 0.1189, 0.887, 0.3851], ["Ge", 0.3717, 0.6272, 0.3786], ["Ge", 0.6268, 0.3819, 0.3853], ["Ge", 0.8626, 0.1379, 0.3892], ["Ge", 0.6158, 0.8854, 0.3894], ["Ge", 0.8841, 0.6326, 0.3842], ["Ge", 0.9986, 0.2533, 0.3453], ["Ge", 0.2523, 0.0041, 0.3435], ["Ge", 0.0041, 0.7558, 0.3412], ["Ge", 0.2473, 0.4967, 0.3403], ["Ge", 0.5015, 0.2518, 0.3433], ["Ge", 0.7462, 0.0051, 0.3445], ["Ge", 0.5039, 0.7566, 0.3427], ["Ge", 0.7557, 0.5041, 0.3434], ["Ge", 0.125, 0.125, 0.2992], ["Ge", 0.375, 0.375, 0.2992], ["Ge", 0.125, 0.625, 0.2992], ["Ge", 0.375, 0.875, 0.2992], ["Ge", 0.625, 0.125, 0.2992], ["Ge", 0.875, 0.375, 0.2992], ["Ge", 0.625, 0.625, 0.2992], ["Ge", 0.875, 0.875, 0.2992], ["Ge", 0.0, 0.0, 0.2565], ["Ge", 0.25, 0.25, 0.2565], ["Ge", 0.0, 0.5, 0.2565], ["Ge", 0.25, 0.75, 0.2565], ["Ge", 0.5, 0.0, 0.2565], ["Ge", 0.75, 0.25, 0.2565], ["Ge", 0.5, 0.5, 0.2565], ["Ge", 0.75, 0.75, 0.2565], ["Ge", 0.125, 0.375, 0.2137], ["Ge", 0.375, 0.125, 0.2137], ["Ge", 0.125, 0.875, 0.2137], ["Ge", 0.375, 0.625, 0.2137], ["Ge", 0.625, 0.375, 0.2137], ["Ge", 0.875, 0.125, 0.2137], ["Ge", 0.625, 0.875, 0.2137], ["Ge", 0.875, 0.625, 0.2137], ["Ge", 0.0, 0.25, 0.171], ["Ge", 0.25, 0.0, 0.171], ["Ge", 0.0, 0.75, 0.171], ["Ge", 0.25, 0.5, 0.171], ["Ge", 0.5, 0.25, 0.171], ["Ge", 0.75, 0.0, 0.171], ["Ge", 0.5, 0.75, 0.171], ["Ge", 0.75, 0.5, 0.171], ["Ge", 0.125, 0.125, 0.1282], ["Ge", 0.375, 0.375, 0.1282], ["Ge", 0.125, 0.625, 0.1282], ["Ge", 0.375, 0.875, 0.1282], ["Ge", 0.625, 0.125, 0.1282], ["Ge", 0.875, 0.375, 0.1282], ["Ge", 0.625, 0.625, 0.1282], ["Ge", 0.875, 0.875, 0.1282], ["Ge", 0.9994, 0.0022, 0.084], ["Ge", 0.2539, 0.2495, 0.0843], ["Ge", 0.0082, 0.4959, 0.0848], ["Ge", 0.2423, 0.7577, 0.0878], ["Ge", 0.5071, 0.9958, 0.0863], ["Ge", 0.7509, 0.2538, 0.0844], ["Ge", 0.5031, 0.5003, 0.0847], ["Ge", 0.7561, 0.7458, 0.0835], ["Ge", 0.142, 0.3805, 0.0398], ["Ge", 0.3876, 0.1253, 0.0452], ["Ge", 0.1218, 0.8758, 0.0415], ["Ge", 0.3744, 0.637, 0.0499], ["Ge", 0.637, 0.3866, 0.0398], ["Ge", 0.8801, 0.1324, 0.0416], ["Ge", 0.6349, 0.8785, 0.0419], ["Ge", 0.8812, 0.615, 0.042], ["Ge", 0.9956, 0.2725, 1.0], ["Ge", 0.2759, 0.9846, 0.0048], ["Ge", 0.02, 0.7272, 0.9982], ["Ge", 0.2522, 0.5375, 0.0011], ["Ge", 0.5326, 0.2317, 0.0039], ["Ge", 0.7415, 0.0222, 0.9986], ["Ge", 0.4812, 0.7703, 0.0065], ["Ge", 0.783, 0.4823, 0.9904], ["Ta", 0.9209, 0.5718, 0.7309], ["O", 0.9452, 0.8867, 0.7649], ["O", 0.9788, 0.7808, 0.9511], ["Ta", 0.0273, 0.8779, 0.7117], ["O", 0.0819, 0.2612, 0.77], ["Ta", 0.6106, 0.671, 0.7454], ["O", 0.7453, 0.281, 0.8177], ["Ta", 0.7261, 0.4471, 0.8016], ["Ge", 0.0439, 0.2598, 0.9072], ["O", 0.7089, 0.2387, 0.5654], ["O", 0.0557, 0.0449, 0.72], ["Ta", 0.2863, 0.8805, 0.6462], ["O", 0.0027, 0.71, 0.7164], ["O", 0.4714, 0.0358, 0.921], ["Ta", 0.1468, 0.4129, 0.7843], ["O", 0.7288, 0.9575, 0.6945], ["Ta", 0.6333, 0.6487, 0.5086], ["O", 0.1846, 0.8516, 0.6904], ["Ge", 0.7754, 0.9198, 0.905], ["O", 0.1385, 0.6323, 0.9846], ["O", 0.8935, 0.6497, 0.889], ["O", 0.1165, 0.6668, 0.5368], ["Ge", 0.6353, 0.2975, 0.7148], ["Ta", 0.1201, 0.8108, 0.5711], ["O", 0.4526, 0.6162, 0.7572], ["Ta", 0.2478, 0.6478, 0.5047], ["Ge", 0.11, 0.1855, 0.7255], ["O", 0.542, 0.168, 0.8186], ["O", 0.891, 0.106, 0.6308], ["O", 0.2851, 0.347, 0.5627], ["O", 0.3443, 0.5303, 0.9591], ["Ta", 0.3215, 0.9339, 0.9163], ["O", 0.7777, 0.6583, 0.734], ["O", 0.1309, 0.3858, 0.9082], ["O", 0.869, 0.4937, 0.7815], ["Ge", 0.3812, 0.262, 0.5938], ["O", 0.8773, 0.8818, 0.4463], ["O", 0.0237, 0.9094, 0.5392], ["Ge", 0.9247, 0.4581, 0.6357], ["Ta", 0.3912, 0.1606, 0.6876], ["O", 0.2551, 0.3492, 0.8355], ["O", 0.9103, 0.9002, 0.8793], ["O", 0.6851, 0.1632, 0.7326], ["O", 0.1598, 0.9293, 0.6099], ["O", 0.4442, 0.8297, 0.6616], ["O", 0.2798, 0.7494, 0.6049], ["Ge", 0.4214, 0.7463, 0.5729], ["O", 0.6533, 0.2293, 0.8916], ["O", 0.2544, 0.8468, 0.5315], ["Ta", 0.036, 0.7617, 0.8955], ["O", 0.1272, 0.6365, 0.4476], ["O", 0.2485, 0.2511, 0.4782], ["O", 0.5346, 0.7587, 0.5292], ["O", 0.4294, 0.0009, 0.4857], ["O", 0.9064, 0.3881, 0.9811], ["O", 0.1026, 0.1596, 0.8729], ["O", 0.3522, 0.531, 0.8813], ["Ta", 0.194, 0.4898, 0.8682], ["O", 0.8952, 0.2759, 0.893], ["Ge", 0.7595, 0.3454, 0.8958], ["O", 0.0274, 0.0683, 0.4702], ["O", 0.3912, 0.7804, 0.9065], ["O", 0.7481, 0.4688, 0.8624], ["O", 0.7052, 0.7839, 0.9074], ["O", 0.7203, 0.7172, 0.4677], ["O", 0.481, 0.2762, 0.9563], ["O", 0.1686, 0.8604, 0.9095], ["O", 0.8785, 0.3329, 0.6084], ["O", 0.9326, 0.8944, 0.668], ["Ge", 0.3154, 0.3523, 0.511], ["O", 0.894, 0.4706, 0.6876], ["O", 0.064, 0.463, 0.8308], ["O", 0.1115, 0.0112, 0.8093], ["O", 0.7285, 0.4396, 0.9366], ["O", 0.7652, 0.6928, 0.5465], ["O", 0.2975, 0.2935, 0.6419], ["Ta", 0.6212, 0.3404, 0.5292], ["O", 0.4802, 0.0473, 0.7163], ["O", 0.3639, 0.6291, 0.5434], ["O", 0.5352, 0.5645, 0.4697], ["O", 0.5209, 0.67, 0.6045], ["O", 0.6878, 0.3104, 0.6639], ["O", 0.0439, 0.1997, 0.9559], ["Ge", 0.1436, 0.3191, 0.6415], ["O", 0.67, 0.4117, 0.7467], ["O", 0.679, 0.0041, 0.7898], ["O", 0.6539, 0.4963, 0.5367], ["O", 0.4695, 0.3281, 0.508], ["Ge", 0.5612, 0.7341, 0.6499], ["O", 0.2998, 0.4036, 0.7575], ["O", 0.5815, 0.6371, 0.6894], ["O", 0.3021, 0.1534, 0.8046], ["O", 0.2989, 0.0075, 0.8669], ["O", 0.6522, 0.5966, 0.7974], ["O", 0.6899, 0.0136, 0.8754], ["O", 0.9899, 0.7385, 0.5985], ["O", 0.1983, 0.0744, 0.5304], ["O", 0.577, 0.5908, 0.896], ["Ge", 0.3826, 0.5099, 0.7847], ["O", 0.4237, 0.9052, 0.5778], ["Ta", 0.7443, 0.6204, 0.9094], ["Ta", 0.4339, 0.6248, 0.92], ["Ge", 0.2029, 0.0968, 0.8397], ["Ge", 0.9533, 0.2007, 0.5951], ["O", 0.869, 0.0671, 0.8247], ["Ta", 0.9709, 0.9339, 0.8181], ["Ta", 0.6301, 0.0002, 0.7357], ["O", 0.9499, 0.1501, 0.5456], ["O", 0.5255, 0.682, 0.9671], ["Ta", 0.8239, 0.727, 0.5958], ["O", 0.0805, 0.4581, 0.6313], ["O", 0.0734, 0.508, 0.7465], ["Ta", 0.3458, 0.9959, 0.535], ["O", 0.2541, 0.5587, 0.8101], ["O", 0.8373, 0.571, 0.6176], ["O", 0.3142, 0.7492, 0.4634], ["O", 0.4149, 0.2492, 0.882], ["O", 0.0702, 0.2795, 0.6859], ["Ta", 0.7062, 0.1183, 0.8309], ["O", 0.2478, 0.0355, 0.9559], ["O", 0.6128, 0.1213, 0.4491], ["Ta", 0.4102, 0.2663, 0.8268], ["O", 0.3935, 0.3823, 0.4332], ["O", 0.6633, 0.0679, 0.6255], ["O", 0.0427, 0.7931, 0.8377], ["O", 0.6395, 0.1324, 0.9828], ["O", 0.774, 0.6249, 0.9656], ["O", 0.5241, 0.333, 0.5855], ["O", 0.94, 0.4652, 0.4717], ["O", 0.3213, 0.0394, 0.6541], ["O", 0.7096, 0.305, 0.4829], ["O", 0.4854, 0.4129, 0.8095], ["O", 0.2625, 0.1768, 0.7206], ["O", 0.3758, 0.8727, 0.9836], ["O", 0.4834, 0.2874, 0.7095], ["O", 0.1025, 0.2183, 0.6045], ["O", 0.8033, 0.9779, 0.9527], ["Ge", 0.0486, 0.0523, 0.5218], ["Ta", 0.7977, 0.971, 0.6397], ["O", 0.2596, 0.486, 0.4933], ["Ta", 0.6375, 0.2284, 0.6178], ["O", 0.5897, 0.8316, 0.7471], ["O", 0.7063, 0.7893, 0.6374], ["O", 0.4797, 0.1923, 0.6356], ["Ge", 0.514, 0.1817, 0.9159], ["O", 0.1331, 0.6291, 0.8925], ["O", 0.8278, 0.9004, 0.5905], ["O", 0.3962, 0.1332, 0.5639]]}, "structure_after_r2scan": {"lattice_angstrom": [[11.361, 0.0, 0.0], [0.0, 11.361, 0.0], [0.0, 0.0, 33.222]], "sites_fractional": [["Ge", 0.9675, 0.9845, 0.4262], ["Ge", 0.2669, 0.2766, 0.4228], ["Ge", 0.0042, 0.5186, 0.4315], ["Ge", 0.2254, 0.7237, 0.4181], ["Ge", 0.4939, 0.0171, 0.4343], ["Ge", 0.7046, 0.2307, 0.4308], ["Ge", 0.4807, 0.4941, 0.4211], ["Ge", 0.7703, 0.7746, 0.4221], ["Ge", 0.1146, 0.3833, 0.3867], ["Ge", 0.369, 0.1245, 0.3855], ["Ge", 0.1171, 0.8814, 0.3854], ["Ge", 0.3672, 0.6222, 0.3776], ["Ge", 0.6239, 0.3783, 0.3842], ["Ge", 0.8608, 0.1317, 0.3881], ["Ge", 0.6109, 0.8793, 0.3889], ["Ge", 0.8802, 0.6285, 0.3842], ["Ge", 0.9964, 0.2499, 0.344], ["Ge", 0.2488, 0.9988, 0.3423], ["Ge", 0.0007, 0.7517, 0.3409], ["Ge", 0.2426, 0.4916, 0.3396], ["Ge", 0.4992, 0.2488, 0.3422], ["Ge", 0.7425, 0.0006, 0.3437], ["Ge", 0.5001, 0.7523, 0.3416], ["Ge", 0.7536, 0.5016, 0.3423], ["Ge", 0.125, 0.125, 0.2992], ["Ge", 0.375, 0.375, 0.2992], ["Ge", 0.125, 0.625, 0.2992], ["Ge", 0.375, 0.875, 0.2992], ["Ge", 0.625, 0.125, 0.2992], ["Ge", 0.875, 0.375, 0.2992], ["Ge", 0.625, 0.625, 0.2992], ["Ge", 0.875, 0.875, 0.2992], ["Ge", 0.0, 0.0, 0.2565], ["Ge", 0.25, 0.25, 0.2565], ["Ge", 0.0, 0.5, 0.2565], ["Ge", 0.25, 0.75, 0.2565], ["Ge", 0.5, 0.0, 0.2565], ["Ge", 0.75, 0.25, 0.2565], ["Ge", 0.5, 0.5, 0.2565], ["Ge", 0.75, 0.75, 0.2565], ["Ge", 0.125, 0.375, 0.2137], ["Ge", 0.375, 0.125, 0.2137], ["Ge", 0.125, 0.875, 0.2137], ["Ge", 0.375, 0.625, 0.2137], ["Ge", 0.625, 0.375, 0.2137], ["Ge", 0.875, 0.125, 0.2137], ["Ge", 0.625, 0.875, 0.2137], ["Ge", 0.875, 0.625, 0.2137], ["Ge", 0.0, 0.25, 0.171], ["Ge", 0.25, 0.0, 0.171], ["Ge", 0.0, 0.75, 0.171], ["Ge", 0.25, 0.5, 0.171], ["Ge", 0.5, 0.25, 0.171], ["Ge", 0.75, 0.0, 0.171], ["Ge", 0.5, 0.75, 0.171], ["Ge", 0.75, 0.5, 0.171], ["Ge", 0.125, 0.125, 0.1282], ["Ge", 0.375, 0.375, 0.1282], ["Ge", 0.125, 0.625, 0.1282], ["Ge", 0.375, 0.875, 0.1282], ["Ge", 0.625, 0.125, 0.1282], ["Ge", 0.875, 0.375, 0.1282], ["Ge", 0.625, 0.625, 0.1282], ["Ge", 0.875, 0.875, 0.1282], ["Ge", 0.9986, 0.0016, 0.0845], ["Ge", 0.2537, 0.2481, 0.0847], ["Ge", 0.0078, 0.4953, 0.0852], ["Ge", 0.2425, 0.756, 0.0879], ["Ge", 0.5065, 0.9947, 0.0861], ["Ge", 0.7497, 0.2523, 0.0844], ["Ge", 0.5033, 0.4989, 0.0852], ["Ge", 0.755, 0.7452, 0.0839], ["Ge", 0.1383, 0.3758, 0.0397], ["Ge", 0.383, 0.1208, 0.0444], ["Ge", 0.1177, 0.8719, 0.0417], ["Ge", 0.3715, 0.6316, 0.0499], ["Ge", 0.6322, 0.382, 0.0391], ["Ge", 0.8761, 0.1281, 0.0412], ["Ge", 0.6307, 0.873, 0.0406], ["Ge", 0.8785, 0.6126, 0.0427], ["Ge", 0.9897, 0.2696, 0.0004], ["Ge", 0.2714, 0.9778, 0.0056], ["Ge", 0.0168, 0.7221, 0.9994], ["Ge", 0.2463, 0.5332, 0.002], ["Ge", 0.5275, 0.2265, 0.0038], ["Ge", 0.7364, 0.0184, 0.9984], ["Ge", 0.4757, 0.7633, 0.0059], ["Ge", 0.7801, 0.4787, 0.9928], ["Ta", 0.9145, 0.5522, 0.7301], ["O", 0.9386, 0.8716, 0.7642], ["O", 0.9687, 0.7678, 0.9516], ["Ta", 0.0234, 0.8574, 0.7115], ["O", 0.0771, 0.2406, 0.7674], ["Ta", 0.6035, 0.654, 0.7438], ["O", 0.7347, 0.2644, 0.815], ["Ta", 0.7163, 0.432, 0.8013], ["Ge", 0.033, 0.2491, 0.907], ["O", 0.7062, 0.2336, 0.5625], ["O", 0.0491, 0.0259, 0.7178], ["Ta", 0.2782, 0.8625, 0.6429], ["O", 0.0008, 0.6902, 0.7189], ["O", 0.461, 0.0249, 0.9217], ["Ta", 0.1397, 0.3922, 0.7832], ["O", 0.7219, 0.939, 0.6921], ["Ta", 0.6248, 0.6376, 0.506], ["O", 0.1792, 0.8335, 0.6878], ["Ge", 0.7651, 0.9104, 0.9053], ["O", 0.1349, 0.6289, 0.9846], ["O", 0.8788, 0.6394, 0.8887], ["O", 0.1088, 0.6469, 0.5341], ["Ge", 0.6246, 0.2859, 0.7127], ["Ta", 0.1118, 0.7872, 0.5689], ["O", 0.4452, 0.6012, 0.757], ["Ta", 0.2407, 0.63, 0.5017], ["Ge", 0.1053, 0.1659, 0.7227], ["O", 0.5319, 0.1531, 0.8173], ["O", 0.9133, 0.07, 0.6326], ["O", 0.283, 0.3243, 0.5589], ["O", 0.3347, 0.5202, 0.9588], ["Ta", 0.3113, 0.9223, 0.9174], ["O", 0.7703, 0.6395, 0.7319], ["O", 0.1209, 0.3746, 0.9061], ["O", 0.8596, 0.4754, 0.7802], ["Ge", 0.3802, 0.2418, 0.5903], ["O", 0.8707, 0.8751, 0.4446], ["O", 0.017, 0.8871, 0.5368], ["Ge", 0.9154, 0.4311, 0.6343], ["Ta", 0.3865, 0.1419, 0.6837], ["O", 0.246, 0.3356, 0.8347], ["O", 0.8995, 0.8886, 0.8794], ["O", 0.6763, 0.1488, 0.7278], ["O", 0.1506, 0.9093, 0.6074], ["O", 0.435, 0.8082, 0.6595], ["O", 0.2676, 0.7266, 0.6027], ["Ge", 0.4098, 0.7246, 0.5712], ["O", 0.644, 0.2179, 0.8915], ["O", 0.2471, 0.8261, 0.5294], ["Ta", 0.0243, 0.7505, 0.8961], ["O", 0.1246, 0.6267, 0.446], ["O", 0.2462, 0.2335, 0.4743], ["O", 0.525, 0.7438, 0.5285], ["O", 0.4245, 0.9843, 0.4831], ["O", 0.9035, 0.3867, 0.981], ["O", 0.0897, 0.146, 0.873], ["O", 0.3413, 0.5221, 0.8802], ["Ta", 0.1843, 0.4797, 0.8667], ["O", 0.8843, 0.2638, 0.8925], ["Ge", 0.749, 0.3348, 0.897], ["O", 0.019, 0.0569, 0.4697], ["O", 0.3791, 0.7682, 0.9069], ["O", 0.7366, 0.452, 0.8612], ["O", 0.6932, 0.7757, 0.9091], ["O", 0.711, 0.7112, 0.4661], ["O", 0.4736, 0.2678, 0.9559], ["O", 0.1572, 0.8478, 0.9092], ["O", 0.8672, 0.2951, 0.6131], ["O", 0.9252, 0.8636, 0.6686], ["Ge", 0.3123, 0.3341, 0.5072], ["O", 0.8868, 0.4546, 0.6858], ["O", 0.0557, 0.4484, 0.8284], ["O", 0.101, 0.9965, 0.8101], ["O", 0.7218, 0.4309, 0.9371], ["O", 0.7575, 0.6781, 0.545], ["O", 0.2957, 0.2744, 0.6383], ["Ta", 0.6182, 0.3292, 0.5252], ["O", 0.4737, 0.0282, 0.7128], ["O", 0.3555, 0.6081, 0.5411], ["O", 0.5268, 0.5528, 0.4681], ["O", 0.5082, 0.6474, 0.6032], ["O", 0.676, 0.3106, 0.6625], ["O", 0.0356, 0.1945, 0.9562], ["Ge", 0.1414, 0.2998, 0.6383], ["O", 0.6557, 0.3975, 0.7462], ["O", 0.6693, 0.9921, 0.7873], ["O", 0.6461, 0.4854, 0.534], ["O", 0.4663, 0.3108, 0.5044], ["Ge", 0.5515, 0.7114, 0.6483], ["O", 0.2934, 0.3874, 0.7569], ["O", 0.5703, 0.6153, 0.6883], ["O", 0.2906, 0.138, 0.805], ["O", 0.2884, 0.9952, 0.8677], ["O", 0.6463, 0.5832, 0.7962], ["O", 0.6788, 0.0004, 0.8744], ["O", 0.9812, 0.7158, 0.5966], ["O", 0.1929, 0.0528, 0.5283], ["O", 0.5674, 0.5792, 0.8954], ["Ge", 0.3743, 0.495, 0.7843], ["O", 0.41, 0.8838, 0.5775], ["Ta", 0.7322, 0.6111, 0.9106], ["Ta", 0.4243, 0.6137, 0.9201], ["Ge", 0.1917, 0.0829, 0.8404], ["Ge", 0.9526, 0.172, 0.5957], ["O", 0.8578, 0.0519, 0.8235], ["Ta", 0.9607, 0.9181, 0.8177], ["Ta", 0.6234, 0.9852, 0.733], ["O", 0.9424, 0.1235, 0.5462], ["O", 0.5167, 0.6729, 0.9662], ["Ta", 0.8148, 0.7017, 0.5948], ["O", 0.0704, 0.435, 0.6278], ["O", 0.0651, 0.4823, 0.7441], ["Ta", 0.3404, 0.975, 0.5324], ["O", 0.2444, 0.5447, 0.8086], ["O", 0.8299, 0.5404, 0.6128], ["O", 0.3129, 0.7334, 0.4622], ["O", 0.4053, 0.2339, 0.8816], ["O", 0.0677, 0.2596, 0.6826], ["Ta", 0.6964, 0.1035, 0.8294], ["O", 0.2357, 0.0229, 0.9564], ["O", 0.6101, 0.114, 0.447], ["Ta", 0.4005, 0.2506, 0.8266], ["O", 0.3897, 0.3711, 0.4312], ["O", 0.6822, 0.0675, 0.6239], ["O", 0.0306, 0.7781, 0.8376], ["O", 0.6329, 0.1266, 0.9822], ["O", 0.7648, 0.6176, 0.9661], ["O", 0.519, 0.3178, 0.5823], ["O", 0.9358, 0.4576, 0.4704], ["O", 0.3167, 0.0213, 0.6497], ["O", 0.7093, 0.2976, 0.4795], ["O", 0.4761, 0.3983, 0.8096], ["O", 0.2575, 0.156, 0.717], ["O", 0.3679, 0.8641, 0.9832], ["O", 0.4732, 0.2698, 0.7071], ["O", 0.1015, 0.2003, 0.6009], ["O", 0.7963, 0.975, 0.9517], ["Ge", 0.0423, 0.0312, 0.5204], ["Ta", 0.7995, 0.9516, 0.6389], ["O", 0.2549, 0.4683, 0.4902], ["Ta", 0.639, 0.2239, 0.6156], ["O", 0.5846, 0.8148, 0.7446], ["O", 0.6975, 0.7621, 0.6362], ["O", 0.4825, 0.1734, 0.6324], ["Ge", 0.5056, 0.1704, 0.9163], ["O", 0.1177, 0.6151, 0.8916], ["O", 0.8206, 0.8771, 0.5903], ["O", 0.3928, 0.1107, 0.5616]]}, "definitions": "The barrier for holes is the channel's valence edge less the insulator's, and that for electrons is the insulator's conduction edge less the channel's. By our own rule, the glass's valence edge passes over one filled level for every 20 anions, which in oxides usually puts it 0.2 to 0.7 eV under the highest, and with nitrogen can put it further. Its conduction edge passes over up to as many empty levels that are spread over fewer than ten atoms.", "run_times": ["r²SCAN and HSE06 on the channel's crystal in our DFT code (8 atoms): 44 s on 16 vCPUs (Intel Xeon).", "melt, quench and vibrations of the glass with PET-MAD, 6 runs (99 atoms): 1,919 to 2,270 s each on 4 vCPUs (AMD EPYC).", "r²SCAN relaxation of the glass in our DFT code, 6 runs (99 atoms): 188 to 647 s each on 16 vCPUs (AMD EPYC, Intel Xeon).", "levels of the glass in our DFT code, once with HSE06 and twice with dielectric-dependent PBE0, 6 runs (99 atoms): 262 to 554 s each on 16 vCPUs (AMD EPYC, Intel Xeon).", "melt and quench of the insulator on the channel with PET-MAD, 10 runs (236 atoms): 739 to 1,341 s each on 16 vCPUs (AMD EPYC, Intel Xeon).", "r²SCAN relaxation of the stack in our DFT code, 10 runs (236 atoms): 302 to 1,204 s each on 16 vCPUs (AMD EPYC, Intel Xeon)."]}